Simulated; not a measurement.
{"material": "amorphous Ge₃₈Sb₁₉S₄₃", "nominal_atomic_percent": {"Ge": 38.0, "S": 43.0, "Sb": 19.0}, "how_its_cells_were_made": "A learned potential (a NEP) cooled 6 melts of about 100 atoms (starting temperature 1200 K) at 0.7 K/ps, under 0.3 GPa, and another, PET-MAD, annealed them. VASP, in r²SCAN+rVV10 without spin, then relaxed each glass's atoms and volume at 0 K. The melts were cooled under a load, which was chosen to bring six trial glasses near their measured densities. So fast a quench leaves more disorder than a real glass has, and the composition may really crystallise or unmix.", "cell": "Number 4 of 6. One cell's values scatter about the glass's.", "atoms_in_the_cell": {"Ge": 39, "S": 44, "Sb": 20}, "structure": {"method": "A learned potential's quench, last relaxed in r²SCAN+rVV10 by our DFT code.", "cubic_cell_side_angstrom": 13.846, "positions_angstrom": {"Ge": [[9.28, 8.68, 3.53], [0.37, 4.22, 3.94], [8.27, 12.56, 8.85], [7.31, 10.27, 3.44], [1.08, 0.93, 6.98], [0.61, 8.99, 4.63], [10.86, 0.49, 13.18], [4.09, 13.7, 2.63], [0.01, 11.6, 8.15], [0.71, 12.55, 4.44], [9.16, 4.35, 2.61], [2.45, 3.46, 9.15], [5.32, 8.72, 3.63], [11.84, 11.09, 3.07], [2.84, 10.29, 1.72], [6.1, 11.27, 11.53], [2.53, 8.98, 8.27], [10.82, 9.67, 11.88], [7.39, 8.49, 10.07], [8.61, 8.15, 13.34], [11.95, 0.59, 3.2], [1.29, 0.64, 10.31], [10.06, 3.79, 0.25], [13.71, 2.36, 2.32], [2.95, 10.55, 10.14], [6.94, 4.94, 11.64], [4.84, 3.52, 4.45], [12.82, 7.25, 5.58], [8.93, 12.43, 1.47], [13.72, 8.41, 11.14], [12.92, 7.31, 0.47], [10.46, 4.52, 4.7], [3.51, 13.42, 12.55], [4.51, 6.19, 9.51], [11.38, 5.9, 11.67], [9.45, 9.53, 8.35], [11.32, 11.37, 8.67], [8.06, 6.6, 2.65], [2.16, 2.52, 1.25]], "S": [[13.74, 6.25, 12.24], [2.59, 0.21, 0.93], [13.07, 12.62, 2.04], [4.73, 11.87, 9.85], [11.07, 9.19, 2.17], [9.84, 1.52, 1.0], [5.51, 12.38, 13.34], [7.4, 3.45, 10.05], [6.29, 6.69, 4.09], [12.94, 10.74, 5.07], [7.35, 3.65, 13.41], [12.99, 0.18, 5.31], [10.62, 6.72, 13.83], [5.96, 7.5, 8.5], [8.38, 6.63, 11.25], [2.42, 7.01, 9.42], [7.05, 6.85, 0.7], [1.94, 3.14, 12.94], [12.71, 3.88, 0.87], [6.06, 9.09, 11.89], [1.17, 11.97, 10.17], [11.87, 11.48, 10.81], [4.27, 8.54, 1.62], [3.01, 1.26, 8.7], [4.85, 5.72, 11.68], [1.67, 12.36, 6.8], [3.74, 11.56, 3.35], [10.26, 13.4, 8.37], [12.35, 5.73, 3.9], [13.09, 0.64, 13.07], [4.45, 4.27, 8.37], [0.31, 9.32, 7.95], [2.74, 9.49, 12.08], [11.43, 7.88, 10.3], [12.83, 9.41, 13.16], [10.39, 12.18, 13.59], [6.89, 0.41, 9.15], [10.15, 1.55, 11.34], [8.24, 11.78, 10.97], [13.43, 0.83, 8.76], [7.68, 10.5, 1.24], [10.0, 12.19, 3.63], [0.81, 9.42, 2.42], [7.79, 10.95, 7.4]], "Sb": [[3.27, 5.62, 5.74], [3.23, 1.35, 4.67], [7.71, 1.68, 11.75], [4.18, 4.22, 1.9], [9.07, 1.08, 5.66], [0.93, 3.99, 6.61], [2.18, 5.97, 3.04], [6.76, 0.32, 1.96], [4.91, 13.51, 6.26], [6.69, 1.83, 7.1], [7.39, 2.61, 3.71], [11.34, 2.77, 6.5], [13.4, 3.04, 12.47], [1.75, 11.41, 13.33], [9.03, 5.94, 6.44], [10.39, 8.37, 5.96], [3.14, 8.56, 5.62], [13.26, 6.02, 7.93], [7.07, 12.78, 4.48], [10.71, 4.76, 8.47]]}}, "density": {"method": "The volume that VASP's r²SCAN+rVV10 gave after the learned potential's quench.", "known_error": "It was about 4% under the measured density in 32 chalcogenide glasses and films.", "g_per_cm3": 4.18}, "thermal_conductivity": {"method": "Calculated by the harmonic theory of Allen and Feldman, in r²SCAN+rVV10 without spin, by our plane-wave PAW DFT code. That relaxed the cell's atoms again at its volume, to 0.003 eV/Å, and found its force constants by perturbation theory, at 300 eV and Γ. They were interpolated to 4×4×4 wavevectors. The long-ranged forces of the Born charges are left out in this cell, where the filled and empty levels at that k-point, which may be a defect's, lie within 0.5 eV, and the levels there are smeared by 0.05 eV. A mode's diffusivity sums its couplings to the others by the heat flux, and we gave that sum's delta function a Gaussian's standard deviation of 0.49 meV, which is four spacings of the lower half of the modes. The modes have Bose–Einstein statistics, and the structure is frozen at every temperature. Anharmonicity, the long free paths of sound waves, any electrons' heat and a film's interfaces are left out.", "known_error": "It usually reads low, and it failed its check on changes. For about 35 chalcogenide glasses and films at room temperature, it gave a median of about 0.75 of the measured value, and 0.6 to 1.15 for eight in ten. Most bulk selenides read about 0.7, as did Ge₂Sb₂Te₅, the best-measured film, while one laboratory's films and two Te-rich glasses mostly read high. It followed the changes among bulk Ge–Ga–Se glasses, but among like tellurides it did worse than assuming none. Other temperatures are unchecked, and many such glasses soften or crystallise below 600 K.", "at_300_k_w_per_m_k": 0.199, "along_x_y_and_z_at_300_k_w_per_m_k": [0.208, 0.217, 0.172], "by_temperature_w_per_m_k": {"100 K": 0.171, "150 K": 0.186, "200 K": 0.193, "250 K": 0.197, "300 K": 0.199, "400 K": 0.201, "500 K": 0.202, "600 K": 0.203}}, "run_times": ["r²SCAN+rVV10 relaxation, perturbation theory and Allen–Feldman sums in our DFT code (103 atoms): 609 s on 16 vCPUs (AMD EPYC)."]}